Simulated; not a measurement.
{"formula": "ScCd3", "space_group": "P6_3/mmc", "property": "electric field gradients and quadrupole couplings", "method": {"name": "r²SCAN", "program": "dft", "known_error": "In our tests on 74 crystals, 83 quadrupole couplings of various elements lay typically 10% from the measured ones, and within 25% four times in five, though small ones can be far off."}, "notes": ["The gradients are for atoms at rest. Vzz is the tensor's principal value of largest size. A coupling is the size of eQVzz/h, for the isotope's tabulated quadrupole moment Q (Stone, IAEA, INDC(NDS)-0833, 2021)."], "caution": "Some of these results are doubtful; see the notes after them.", "structure": {"cell": {"a": 6.337, "c": 4.852}, "sites": [["Sc", "2c", "1/3", "2/3", 0.25], ["Cd", "6h", 0.8337, 0.6674, 0.25]], "relaxed_in": "r²SCAN", "starting_structure": "a measured one from the Crystallography Open Database"}, "values": {"sites": {"Sc": {"Vzz_1e21_V_per_m2": 1.25, "asymmetry": 0.0, "Vzz_axis": "along c", "isotope": "45Sc", "quadrupole_coupling_size_MHz": 6.64, "highest_NQR_line_MHz": 1.42}, "Cd": {"Vzz_1e21_V_per_m2": 5.42, "asymmetry": 0.96}}}, "ground_state": {"method": "r²SCAN", "program": "dft", "energy_above_hull_meV_per_atom": 0, "magnetic_order": "none"}, "notes_on_the_results": {"notes": ["At Cd, a coarser mesh of k-points may change the gradient by up to a quarter, or by 0.04 × 10²¹ V/m² where it is small.", "Where the asymmetry is near 1, Vzz's sign and axis say little."]}, "run_times": {"this_property": ["r²SCAN single point with electric field gradients (8 atoms, 2,873 k-points): 13 s on 16 vCPUs (AMD EPYC).", "r²SCAN single point with electric field gradients (8 atoms, 1,300 k-points): 19 s on 4 vCPUs (AMD EPYC).", "Together these used 4.7 vCPU-minutes."]}}